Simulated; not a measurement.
{"series": "Ions by the loss of Cl from RuClBrₙ, in the gas", "what_changes": "the number of Br ligands, n", "about": "These values are gathered from the members' own records, and the series may have further members that aren't given here. A pair of members is compared in the methods that have both. The methods disagree on it if two put it in opposite orders, each by more than any stated margin, and it's otherwise too close to tell if one is within that margin. Signs are counted likewise. A percentage is null where the mean size is within the margin. Agreement between methods doesn't show that they're right.", "quantities": [{"quantity": "the threshold at 0 K of dissociative attachment, with the electron on what is lost, in eV", "methods_and_checks": ["A threshold is the least energy that an electron has to bring for the parts at rest, with no barrier or resonance calculated, and a negative one means that the step gives out energy. Single points in PySCF, in a triple-zeta basis with diffuse functions (quadruple zeta for CCSD(T)), on ωB97X-D3(BJ) structures, with a shared spin–orbit shift and, unless the value is vertical, zero-point energy. A member may never have been made. Each ion has the lowest form that any start reached. Other isomers weren't searched for, and may lie lower. Thresholds of attachment aren't checked against measurements."], "members": [{"member": "e⁻ + RuCl → Ru + Cl⁻", "note": "The spin–orbit shift, which is only rough for a transition metal's ions, is 0.16 eV for this value. One determinant may give only part of the spin–orbit lowering of the free Ru, so thresholds that produce it may be too high.", "ωB97M-V": 0.36, "PBE0-D3(BJ)": 0.17, "r²SCAN-D4": 0.19, "B2GP-PLYP-D3(BJ)": 0.16, "CCSD(T)": 0.12}, {"member": "e⁻ + RuClBr → RuBr + Cl⁻", "ωB97M-V": 0.14, "PBE0-D3(BJ)": 0.39, "r²SCAN-D4": 0.57, "B2GP-PLYP-D3(BJ)": 0.31, "CCSD(T)": 0.43}, {"member": "e⁻ + RuClBr2 → RuBr2 + Cl⁻", "ωB97M-V": -1.2, "PBE0-D3(BJ)": -0.97, "r²SCAN-D4": -0.68, "B2GP-PLYP-D3(BJ)": -0.93, "CCSD(T)": -1.06}, {"member": "e⁻ + RuClBr3 → RuBr3 + Cl⁻", "ωB97M-V": -1.12, "PBE0-D3(BJ)": -1.0, "r²SCAN-D4": -0.87, "B2GP-PLYP-D3(BJ)": -0.69, "CCSD(T)": -1.02}], "agreement": {"margin": 0.05, "all methods": {"on_each_member's_sign": {"agree": 4, "disagree": 0}, "on_each_pair's_order": {"agree": 4, "disagree": 2}}, "PBE0-D3(BJ) against ωB97M-V": {"on_each_member's_sign": {"agree": 4, "disagree": 0}, "on_each_pair's_order": {"agree": 4, "disagree": 1, "too_close_to_tell": 1}, "mean_difference": 0.103, "mean_absolute_difference_as_percent_of_the_mean_size": 28.0, "mean_absolute_difference_in_changes_between_members_as_percent_of_their_mean_size": 24.1}, "r²SCAN-D4 against ωB97M-V": {"on_each_member's_sign": {"agree": 4, "disagree": 0}, "on_each_pair's_order": {"agree": 4, "disagree": 2}, "mean_difference": 0.258, "mean_absolute_difference_as_percent_of_the_mean_size": 48.6, "mean_absolute_difference_in_changes_between_members_as_percent_of_their_mean_size": 37.9}, "B2GP-PLYP-D3(BJ) against ωB97M-V": {"on_each_member's_sign": {"agree": 4, "disagree": 0}, "on_each_pair's_order": {"agree": 5, "disagree": 1}, "mean_difference": 0.168, "mean_absolute_difference_as_percent_of_the_mean_size": 37.9, "mean_absolute_difference_in_changes_between_members_as_percent_of_their_mean_size": 33.5}, "CCSD(T) against ωB97M-V": {"on_each_member's_sign": {"agree": 4, "disagree": 0}, "on_each_pair's_order": {"agree": 4, "disagree": 1, "too_close_to_tell": 1}, "mean_difference": 0.0725, "mean_absolute_difference_as_percent_of_the_mean_size": 27.3, "mean_absolute_difference_in_changes_between_members_as_percent_of_their_mean_size": 27.4}}}, {"quantity": "the threshold at 0 K of dissociative ionisation, in eV", "methods_and_checks": ["A threshold is the least energy that an electron has to bring for the parts at rest, with no barrier or resonance calculated, and a negative one means that the step gives out energy. Single points in PySCF, in a triple-zeta basis with diffuse functions (quadruple zeta for CCSD(T)), on ωB97X-D3(BJ) structures, with a shared spin–orbit shift and, unless the value is vertical, zero-point energy. A member may never have been made. Each ion has the lowest form that any start reached. Other isomers weren't searched for, and may lie lower. The check that follows covers only the members that are marked as within it. On 16 measured thresholds of dissociative ionisation (of halomethanes, three hydrides and three carbonyls), ωB97M-V is off by a mean of 0.25 eV (2.1%), which passes the limit of 3% that was set beforehand, as do its trends."], "members": [{"member": "e⁻ + RuCl → Ru⁺ + Cl + 2 e⁻", "note": "One determinant may give only part of the spin–orbit lowering of the free Ru⁺, so thresholds that produce it may be too high.", "ωB97M-V": 10.82, "PBE0-D3(BJ)": 11.0, "r²SCAN-D4": 11.27, "B2GP-PLYP-D3(BJ)": 10.82, "CCSD(T)": 10.85}, {"member": "e⁻ + RuClBr → RuBr⁺ + Cl + 2 e⁻", "ωB97M-V": 11.96, "PBE0-D3(BJ)": 11.97, "r²SCAN-D4": 12.1, "B2GP-PLYP-D3(BJ)": 11.91, "CCSD(T)": 12.0}, {"member": "e⁻ + RuClBr2 → RuBr2⁺ + Cl + 2 e⁻", "note": "The methods disagree on the spin of RuBr2⁺: the sextet is lower in r²SCAN-D4, by up to 0.02 eV. The relaxed RuBr2⁺ is taken as the quartet in every method.", "ωB97M-V": 11.8, "PBE0-D3(BJ)": 11.8, "r²SCAN-D4": 11.92, "B2GP-PLYP-D3(BJ)": 11.78, "CCSD(T)": 11.81}, {"member": "e⁻ + RuClBr3 → RuBr3⁺ + Cl + 2 e⁻", "note": "The methods disagree on the spin of RuBr3⁺: the quintet is lower in PBE0-D3(BJ), by up to 0.02 eV. The relaxed RuBr3⁺ is taken as the triplet in every method.", "ωB97M-V": 11.76, "PBE0-D3(BJ)": 11.58, "r²SCAN-D4": 11.55, "B2GP-PLYP-D3(BJ)": 11.65, "CCSD(T)": 11.6}], "agreement": {"margin": 0.05, "all methods": {"on_each_member's_sign": {"agree": 4, "disagree": 0}, "on_each_pair's_order": {"agree": 5, "disagree": 0, "too_close_to_tell": 1}}, "PBE0-D3(BJ) against ωB97M-V": {"on_each_member's_sign": {"agree": 4, "disagree": 0}, "on_each_pair's_order": {"agree": 5, "disagree": 0, "too_close_to_tell": 1}, "mean_difference": 0.0025, "mean_absolute_difference_as_percent_of_the_mean_size": 0.8, "mean_absolute_difference_in_changes_between_members_as_percent_of_their_mean_size": 31.5}, "r²SCAN-D4 against ωB97M-V": {"on_each_member's_sign": {"agree": 4, "disagree": 0}, "on_each_pair's_order": {"agree": 5, "disagree": 0, "too_close_to_tell": 1}, "mean_difference": 0.125, "mean_absolute_difference_as_percent_of_the_mean_size": 2.0, "mean_absolute_difference_in_changes_between_members_as_percent_of_their_mean_size": 57.8}, "B2GP-PLYP-D3(BJ) against ωB97M-V": {"on_each_member's_sign": {"agree": 4, "disagree": 0}, "on_each_pair's_order": {"agree": 5, "disagree": 0, "too_close_to_tell": 1}, "mean_difference": -0.045, "mean_absolute_difference_as_percent_of_the_mean_size": 0.4, "mean_absolute_difference_in_changes_between_members_as_percent_of_their_mean_size": 10.4}, "CCSD(T) against ωB97M-V": {"on_each_member's_sign": {"agree": 4, "disagree": 0}, "on_each_pair's_order": {"agree": 5, "disagree": 0, "too_close_to_tell": 1}, "mean_difference": -0.02, "mean_absolute_difference_as_percent_of_the_mean_size": 0.5, "mean_absolute_difference_in_changes_between_members_as_percent_of_their_mean_size": 17.9}}}, {"quantity": "the threshold at 0 K of dissociative attachment, with the electron on what remains, in eV", "methods_and_checks": ["A threshold is the least energy that an electron has to bring for the parts at rest, with no barrier or resonance calculated, and a negative one means that the step gives out energy. Single points in PySCF, in a triple-zeta basis with diffuse functions (quadruple zeta for CCSD(T)), on ωB97X-D3(BJ) structures, with a shared spin–orbit shift and, unless the value is vertical, zero-point energy. A member may never have been made. Each ion has the lowest form that any start reached. Other isomers weren't searched for, and may lie lower. Thresholds of attachment aren't checked against measurements."], "members": [{"member": "e⁻ + RuCl → Ru⁻ + Cl", "note": "ωB97M-V is 0.39 eV from CCSD(T) for this value, so the main value is unsure. The spin–orbit shift, which is only rough for a transition metal's ions, is 0.11 eV for this value. Its own record has more doubts.", "ωB97M-V": 3.0, "PBE0-D3(BJ)": 2.92, "r²SCAN-D4": 2.92, "B2GP-PLYP-D3(BJ)": 2.81, "CCSD(T)": 2.61}, {"member": "e⁻ + RuClBr → RuBr⁻ + Cl", "ωB97M-V": 2.45, "PBE0-D3(BJ)": 2.56, "r²SCAN-D4": 2.62, "B2GP-PLYP-D3(BJ)": 2.41, "CCSD(T)": 2.38}, {"member": "e⁻ + RuClBr2 → RuBr2⁻ + Cl", "ωB97M-V": -0.51, "PBE0-D3(BJ)": -0.06, "r²SCAN-D4": 0.32, "B2GP-PLYP-D3(BJ)": -0.23, "CCSD(T)": -0.33}, {"member": "e⁻ + RuClBr3 → RuBr3⁻ + Cl", "note": "CCSD(T) is unsure, since its triples move it by 0.87 eV for this value.", "ωB97M-V": -1.49, "PBE0-D3(BJ)": -1.13, "r²SCAN-D4": -0.74, "B2GP-PLYP-D3(BJ)": -0.84, "CCSD(T)": -1.35}], "agreement": {"margin": 0.05, "all methods": {"on_each_member's_sign": {"agree": 3, "disagree": 1}, "on_each_pair's_order": {"agree": 6, "disagree": 0}}, "PBE0-D3(BJ) against ωB97M-V": {"on_each_member's_sign": {"agree": 4, "disagree": 0}, "on_each_pair's_order": {"agree": 6, "disagree": 0}, "mean_difference": 0.21, "mean_absolute_difference_as_percent_of_the_mean_size": 13.4, "mean_absolute_difference_in_changes_between_members_as_percent_of_their_mean_size": 11.2}, "r²SCAN-D4 against ωB97M-V": {"on_each_member's_sign": {"agree": 3, "disagree": 1}, "on_each_pair's_order": {"agree": 6, "disagree": 0}, "mean_difference": 0.417, "mean_absolute_difference_as_percent_of_the_mean_size": 24.6, "mean_absolute_difference_in_changes_between_members_as_percent_of_their_mean_size": 20.1}, "B2GP-PLYP-D3(BJ) against ωB97M-V": {"on_each_member's_sign": {"agree": 4, "disagree": 0}, "on_each_pair's_order": {"agree": 6, "disagree": 0}, "mean_difference": 0.175, "mean_absolute_difference_as_percent_of_the_mean_size": 15.6, "mean_absolute_difference_in_changes_between_members_as_percent_of_their_mean_size": 17.3}, "CCSD(T) against ωB97M-V": {"on_each_member's_sign": {"agree": 4, "disagree": 0}, "on_each_pair's_order": {"agree": 6, "disagree": 0}, "mean_difference": -0.035, "mean_absolute_difference_as_percent_of_the_mean_size": 10.5, "mean_absolute_difference_in_changes_between_members_as_percent_of_their_mean_size": 11.7}}}]}